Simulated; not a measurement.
{"formula": "SrCoGa5", "space_group": "P4/mmm", "property": "Bader charges", "method": {"name": "r²SCAN, with Bader's analysis of the density", "program": "our DFT code", "known_error": "In our tests on over 100 crystals, our DFT code's and VASP's mean charges of an element differed by 0.01 e in the median, and by about 0.3 e at most, in perchlorates, where our DFT code's match a calculation with all the electrons."}, "notes": ["Sites are numbered by element in the order of the structure's list, and are given only where an element's atoms differ by 0.05 e or more.", "A Bader charge is not an oxidation state: in a salt it's usually smaller, and in an alloy it also counts how the atoms share the space.", "Our own script averages the atoms' charges, and gives any maximum of the density on a bond between two like atoms of a non-metal or metalloid to those atoms.", "Electrons between the atoms, as in an electride, count as an atom's unless the density has a maximum there.", "The remaining notes are on the crystal's structure and ground state.", "r²SCAN puts the magnetic metals Cr, Fe and Co too low in energy beside many of their compounds, so one that has been made can seem unstable, most of all where that element is among its competing phases."], "structure": {"cell": {"a": 4.292, "c": 7.008}, "sites": [["Sr", "1a", 0, 0, 0], ["Co", "1b", 0, 0, 0.5], ["Ga", "1c", 0.5, 0.5, 0], ["Ga", "4i", 0, 0.5, 0.3193]], "relaxed_in": "r²SCAN", "starting_structure": "a calculated one from the Alexandria database"}, "values": {"mean_charges_e": {"Sr": 1.17, "Co": -0.53, "Ga": -0.13}, "charges_of_unlike_sites_e": {"Ga1": -0.46, "Ga2": -0.05}, "mean_basin_volumes_Å3": {"Sr": 16.5, "Co": 14.8, "Ga": 19.6}}, "ground_state": {"method": "r²SCAN", "program": "our DFT code", "energy_above_hull_meV_per_atom": 190, "magnetic_order": "none"}, "run_times": {"this_property": ["Our DFT code, r²SCAN single point with Bader charges (7 atoms, 640 k-points): 45 s on 4 vCPUs (Intel Xeon)."]}}